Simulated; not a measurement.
{"formula": "YPd4Au", "space_group": "F-43m", "property": "electric field gradients and quadrupole couplings", "method": {"name": "r²SCAN", "program": "our DFT code", "known_error": "In our tests on 74 crystals, 83 quadrupole couplings of various elements lay typically 10% from the measured ones, and within 25% four times in five, though small ones can be far off."}, "notes": ["The gradients are for atoms at rest. Vzz is the tensor's principal value of largest size. A coupling is the size of eQVzz/h, for the isotope's tabulated quadrupole moment Q (Stone, IAEA, INDC(NDS)-0833, 2021).", "Spin–orbit coupling is left out, which can move the gradients at and beside Au. In our tests it moved some heavy elements' by next to nothing, and Bi's in Bi₂Se₃ by over half.", "The gradient at Pd is what is left of large parts that cancel. In our repeats of gradients over 0.3 × 10²¹ V/m² that passed our other checks, our DFT code's and VASP's sizes differed by over a quarter at 3 of 36 sites of Pd and 12 of 55 of Pt."], "values": {"sites": {"Y": {"Vzz_1e21_V_per_m2": 0.0}, "Pd": {"Vzz_1e21_V_per_m2": -3.53, "asymmetry": 0.0, "Vzz_axis": "along ⟨111⟩", "isotope": "105Pd", "quadrupole_coupling_size_MHz": 56.4, "highest_NQR_line_MHz": 16.9}, "Au": {"Vzz_1e21_V_per_m2": 0.0}}}, "structure": {"cell": {"a": 7.468}, "sites": [["Y", "4a", 0, 0, 0], ["Pd", "16e", 0.6246, 0.6246, 0.6246], ["Au", "4c", 0.25, 0.25, 0.25]], "relaxed_in": "r²SCAN", "starting_structure": "a calculated one from the Alexandria database"}, "ground_state": {"method": "r²SCAN", "program": "our DFT code", "energy_above_hull_meV_per_atom": 24, "magnetic_order": "none"}, "notes_on_the_results": {"notes": ["Among the atoms of Pd, Vzz lies along 4 different directions.", "By Löwdin's projections, Pd's d orbitals hold 9.32 electrons, and dxy + dx²−y² − (dxz + dyz)/2 − dz² is +0.11, with z along the axis of Vzz. These counts move charge from anions to cations, so they compare only between sites with like neighbours, and to about 0.03 electron. A positive imbalance makes Vzz more positive, but uneven p orbitals, which aren't counted, often outweigh it."]}, "run_times": {"this_property": ["Our DFT code, r²SCAN single point with electric field gradients, 2 runs (6 atoms): 14 s (12×12×12 k-mesh) and 23 s (16×16×16 k-mesh) on 4 vCPUs (AMD EPYC).", "Our DFT code, r²SCAN single point (6 atoms, 1,024 k-points): 11 s on 4 vCPUs (AMD EPYC).", "Together these used 3.2 vCPU-minutes."]}}